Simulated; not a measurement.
{"film": "amorphous In–Mg oxide (In:Mg = 5:1)", "defect": "one added H", "series": "Added H atoms in amorphous In–Mg oxide (In:Mg = 5:1), from site to site", "method": "Plane-wave PAW DFT in our DFT code, at the one k-point (¼, ¼, ¼) and at the film's own fixed lattice. r²SCAN found the structures, with the middle of a smooth cutoff at 330 eV in the searches and then at 540 eV. HSE06, DD-PBE0 and HISS are single points at those structures, at 510 eV. DD-PBE0 has 1/ε∞ = 0.254 of exact exchange, by the film's calculated ε∞, and HISS is a double range-separated hybrid. An even number of electrons was relaxed without spin, and then tested for a lower magnetic state in r²SCAN, but in the hybrids only at saddles with a narrow gap. \"HSE06, relaxed\" is no single point, but has each structure converged again in HSE06. At each charge DFT relaxed starting structures about the site, and for a full shell that stayed there a learned potential proposed more. The lowest form at the site was taken, which needn't be the lowest in the cell. Where hops were searched, it then settled, step by step, into any lower minimum that it reaches with its electrons kept, either over less than 0.2 eV or, if that minimum is no hop away, by a way no higher than its lowest hop. Values are for the settled form unless they say otherwise. H was searched throughout one sphere, of radius 3.5 Å about an O, so its forms lie at different places. At +1 it's a hydroxyl. At −1 it was searched as H⁻ on metal, and separately as a hydroxyl beside two electrons that metals trap within 4.2 Å of the H, and a level takes the lower of those in each method unless it says otherwise. That second search mostly began by drawing two metals together as the O between them made way, or by making room for a lone pair on any Sn, Sb or Ge. It had no learned potential, hops or settling, so how fast its form arises is unknown, and charge 0 wasn't started from it. A hop moves an O or H by over 1.5 Å to another site, or changes what an H is bonded to. It keeps any trapped electrons at every minimum and saddle on its way, and in r²SCAN has a barrier back of at least 0.15 eV. Its barrier is r²SCAN's highest saddle over the start, with no zero-point energy or correction for images. Where it has several, those within 0.1 eV of that one were tested too, and some lower ones, as where its prefactor is large. Its rate adds the waiting time over any of them that lengthens the wait by a quarter or more in some method. An untested one may still be the slowest. A rate is along that one way, and counts no time in any minimum but the start. A hop's end may fall further. A single hop may be undone, so these aren't the activation energies of diffusion. Climbing-image nudged elastic bands (NEBs) ran towards the likeliest neighbouring minima. A saddle was sought at each hump, and any that converged was relaxed down both sides, until saddles, or NEBs with no hump, joined the two ends, or a few rounds had run. The lowest hops found are given, with each sort of end in turn. Rates are from harmonic transition-state theory with quantum modes and no thermal expansion, times Skodje and Truhlar's tunnelling factor for a parabolic barrier. A prefactor is one saddle's rate divided by exp(−barrier/kT), so it includes the zero-point energy, which the barrier leaves out. Every method's rate has r²SCAN's prefactor, in which any other mode within 15 cm⁻¹ of zero counts as 15. The modes are the whole cell's, at the lower cutoff. Structures and charges are r²SCAN's. A metal counts as bonded to O and to H within 2.65 and 2.45 Å for In and 2.65 and 2.45 Å for Mg. A bond to O is broken or made if it passes that by 0.15 Å on both sides. Coordinates are in Å from the O, the vacant site, the H or the middle of two H.", "film's_making": "The film is modelled by 6 cubic and periodic cells of 145 atoms, with no surface and no hydrogen of their own. They're fully oxidised (In at +3, Mg at +2), so no cation dopes them, and they have no carriers. A learned potential cooled each from a melt, at 30 K/ps from 1,900 to 700 K, at no pressure. Its cations began mixed at random, and cells so small can't show whether they would separate. 2 more of this film's cells were dropped for beginning to crystallise. r²SCAN relaxed the cells to zero pressure, though a cube keeps a shear stress, mostly of 1 to 2 GPa, and aged them: it put a vacancy (neutral, and +2) or a proton at each O, or a hydride beside each metal atom, relaxed, undid that and relaxed again, and kept forms that were over 0.04 eV lower with no O–O or metal–metal bond. A wider search can still find lower ones. A sputtered or ALD film isn't made so, and its structure may differ.", "known_errors": "A random sample of defects was repeated, across some tens of amorphous oxides of In or Sn with various other cations. At the same structures, 55 r²SCAN barriers differed in VASP by 0.04 eV (root mean square; 5% of their mean). Against the RPA at the same structures, 227 barriers differed by 14% of their mean in r²SCAN, 8% in HSE06, 7% in DD-PBE0 and 18% in HISS (root mean squares). On average r²SCAN's were 7% lower, and HISS's 7% higher. The following tests are of the same methods in amorphous In–Ga–Zn oxides, and not in this film. At 34 sites r²SCAN's search was repeated with twice the effort and another seed. Of their 50 lowest barriers, 37 stayed within 0.05 eV. The rest moved by a median of 24%, and three several-fold, mostly as the defect began in another form. At the full cutoff and with opposite finite differences, 12 hops' r²SCAN prefactors moved by 0.08 of a decade (root mean square; 20%), but the harmonic approximation itself wasn't tested. Converged again in cells eight times as large, in r²SCAN at the lower cutoff, 61 barriers moved by 0.10 eV (root mean square; 12% of their mean), and most where the defect rearranges the film widely. Nine more had saddles whose filled level lay over r²SCAN's conduction edge or within 0.3 eV of it, and at least four of those ionised. Even with their electrons kept at the defect, the nine fell by 25% on average (17% in HSE06 at those structures), and two by over 75%. ", "lab_check": "Nothing that this method gives for defects in this film has been checked against measurements. Against six measured amorphous oxides with Sn or Mg, HSE06's gaps were on average 31% too narrow, and HISS's and DD-PBE0's 12 and 15% off (root mean squares). What follows is of the same method in oxides of In, Ga and Zn alone. We found no measurement of single hops in a film, or of H⁻'s, so only H⁺'s long-range diffusion was tested. For H⁺ in crystalline In₂O₃, HSE06's diffusivity at 450 °C was 6 times the measured one, within our bar of 30 times, but its activation energy was 44% (0.21 eV) too high, which misses our bar of 25%. In amorphous InGaZnO₄, HSE06's diffusivity (a geometric mean of eight cells) was off from four measured ones by a factor of 12 (from the logarithms' root mean square), within the bar of 30, being about 12 times too low at 100 °C and 19 times too high at 400. Its activation energy was 54% (0.44 eV) over the slope through those four, which misses the bar of 25%, and the other methods' were 46 to 68% over. The search was widened after the first comparison, in which HSE06 had a factor of 14 and 61%. The four are from one study, by way of a later paper's figure, of films rich in H whose ratio we took to be 1:1:1, and don't lie on one line: deuterium's slope up to 200 °C is 0.89 eV, and H's from 300 °C is 1.29. In crystalline ZnO, where we set no bar as measured slopes disagree, HSE06's diffusivity at 300 °C was about 85 times two measured ones, which traps may lower. Models of films' anneals and transistors' drift that were built on like calculations have missed their tests against measurements.", "cell": {"atoms": "In50 Mg10 O85", "side_Å": 12.37, "film's_density_g/cm³": 6.47}, "site": "cell 2, site 110, an O that was chosen at random, apart from its cell's others", "charges": [{"charge": "+1", "start": {"hydrogen_is": "a hydroxyl", "hydrogen": [{"nearest_O_Å": 0.975, "next_O_Å": 1.84, "between_those_O_Å": 2.73, "nearest_O's_metals": "Mg at 2.10 Å (6 O), Mg at 2.11 Å (5 O), In at 2.21 Å (6 O)", "Bader_charge_e": 0.59}]}, "search": "17 relaxations at neighbouring places, 25 NEBs and 25 saddles", "hops": [{"hop": "the proton moves to another O", "saddles_on_the_way": 3, "at_the_highest": "H turns on its O", "H_moves_Å": [2.95], "film's_change": {"furthest_move": "Mg by 1.22 Å", "move_over_0.5_Å": "1 Mg, 1 O and 1 In", "bonds_broken": "2 In–O and 1 Mg–O", "bonds_made": "3 In–O and 2 Mg–O"}, "saddle": {"its_unstable_mode_moves_most": "H", "hydrogen": [{"nearest_O_Å": 0.974, "next_O_Å": 2.01, "between_those_O_Å": 2.79, "nearest_O's_metals": "Mg at 2.00 Å (5 O), Mg at 2.12 Å (5 O), Mg at 2.27 Å (5 O), In at 2.32 Å (6 O)", "Bader_charge_e": 0.55}], "atoms_within_3.5_Å_of_the_moving_H_xyz": "H 0.00 0.00 0.00; O -0.51 -0.79 0.26; O 1.87 0.67 0.27; Mg 1.47 -1.11 -0.81; Mg -1.32 0.89 1.26; O -1.18 1.47 -0.87; Mg -0.19 -1.83 1.93; In 0.52 1.74 -2.02; O 0.01 0.16 2.72; O 1.09 -0.22 -2.62; O 0.27 -2.57 -1.55; In -1.72 -2.44 -0.83; In 2.19 0.38 2.39; In -2.77 0.47 -1.81; O 1.55 -2.67 1.46", "imaginary_wavenumber_cm⁻¹": 450}, "end": {"hydrogen_is": "a hydroxyl", "hydrogen": [{"nearest_O_Å": 0.995, "next_O_Å": 1.56, "between_those_O_Å": 2.51, "nearest_O's_metals": "Mg at 2.02 Å (5 O), Mg at 2.13 Å (5 O), Mg at 2.14 Å (5 O), In at 2.28 Å (6 O)", "Bader_charge_e": 0.6}]}, "end_over_the_start_eV": {"r²SCAN": 0.62, "HSE06": 0.62, "DD-PBE0": 0.62, "HISS": 0.59, "HSE06, relaxed": 0.63}, "barrier_eV": {"r²SCAN": 0.89, "HSE06": 0.89, "DD-PBE0": 0.89, "HISS": 0.84, "HSE06, relaxed": 0.89}, "barrier's_range_across_methods": {"eV": 0.05, "percent_of_their_mean": 6}, "zero-point_change_eV": -0.01, "other_saddles_that_slow_it": [{"over_r²SCAN's_highest_eV": {"r²SCAN": -0.03, "HSE06": -0.04, "DD-PBE0": -0.03, "HISS": 0.0}, "imaginary_wavenumber_cm⁻¹": 908, "zero-point_change_eV": -0.1, "prefactor_THz": {"100 °C": 61.0, "250 °C": 26.0, "400 °C": 17.0}}], "rates": {"100 °C": {"prefactor_THz": 7.2, "log10_of_the_rate_per_second": {"r²SCAN": 0.8, "HSE06": 0.9, "DD-PBE0": 0.9, "HISS": 1.4, "HSE06, relaxed": 0.8}, "range_in_decades": 0.6, "H's_rate_over_D's": 1.4}, "250 °C": {"prefactor_THz": 7.3, "log10_of_the_rate_per_second": {"r²SCAN": 4.2, "HSE06": 4.3, "DD-PBE0": 4.3, "HISS": 4.6, "HSE06, relaxed": 4.2}, "range_in_decades": 0.4, "H's_rate_over_D's": 1.5}, "400 °C": {"prefactor_THz": 7.4, "log10_of_the_rate_per_second": {"r²SCAN": 6.1, "HSE06": 6.1, "DD-PBE0": 6.1, "HISS": 6.4, "HSE06, relaxed": 6.1}, "range_in_decades": 0.3, "H's_rate_over_D's": 1.5}}, "notes": ["Its rates, and H's over D's (in r²SCAN), count the other saddle given too, while the barrier and the prefactor beside them are those of r²SCAN's highest alone. A height over it is from single points at both saddles, as the search left them, with spin tested only at a narrow gap. Relaxed HSE06 takes HSE06's."]}, {"hop": "the proton moves to another O", "saddles_on_the_way": 2, "H_moves_Å": [2.12], "film's_change": {"furthest_move": "Mg by 1.21 Å", "move_over_0.5_Å": "1 Mg, 3 In and 3 O", "bonds_broken": "4 In–O and 1 Mg–O", "bonds_made": "4 In–O and 2 Mg–O"}, "saddle": {"its_unstable_mode_moves_most": "H", "hydrogen": [{"nearest_O_Å": 1.232, "next_O_Å": 1.26, "between_those_O_Å": 2.46, "nearest_O's_metals": "Mg at 2.09 Å (5 O), Mg at 2.16 Å (5 O), Mg at 2.19 Å (5 O), In at 2.28 Å (6 O)", "Bader_charge_e": 0.57}], "atoms_within_3.5_Å_of_the_moving_H_xyz": "H 0.00 0.00 0.00; O -0.62 -0.19 1.05; O 0.94 0.14 -0.82; In 1.65 -0.09 1.28; Mg -2.18 0.24 -0.29; O -1.50 -1.47 -1.08; Mg 0.29 -1.59 -1.98; O 1.01 2.00 1.32; Mg -1.15 -2.28 0.69; Mg 1.50 2.27 -0.57; Mg -0.54 1.38 2.52; O -2.14 0.92 -2.25; O -2.46 2.25 -0.01; O 0.57 -3.28 0.22; Mg 3.03 -0.23 -1.46; O 3.19 -1.15 0.37; O 1.29 -1.45 2.86", "imaginary_wavenumber_cm⁻¹": 1134}, "end": {"hydrogen_is": "a hydroxyl", "hydrogen": [{"nearest_O_Å": 0.995, "next_O_Å": 1.77, "between_those_O_Å": 2.72, "nearest_O's_metals": "Mg at 2.14 Å (5 O), Mg at 2.15 Å (5 O), Mg at 2.24 Å (5 O), In at 2.46 Å (6 O)", "Bader_charge_e": 0.57}]}, "end_over_the_start_eV": {"r²SCAN": 0.86, "HSE06": 0.86, "DD-PBE0": 0.86, "HISS": 0.88, "HSE06, relaxed": 0.87}, "barrier_eV": {"r²SCAN": 1.07, "HSE06": 1.11, "DD-PBE0": 1.12, "HISS": 1.19, "HSE06, relaxed": 1.12}, "barrier's_range_across_methods": {"eV": 0.11, "percent_of_their_mean": 10}, "zero-point_change_eV": -0.12, "rates": {"100 °C": {"prefactor_THz": 250.0, "log10_of_the_rate_per_second": {"r²SCAN": -0.1, "HSE06": -0.6, "DD-PBE0": -0.7, "HISS": -1.6, "HSE06, relaxed": -0.7}, "range_in_decades": 1.5, "H's_rate_over_D's": 4.3}, "250 °C": {"prefactor_THz": 69.0, "log10_of_the_rate_per_second": {"r²SCAN": 3.5, "HSE06": 3.2, "DD-PBE0": 3.1, "HISS": 2.4, "HSE06, relaxed": 3.1}, "range_in_decades": 1.1, "H's_rate_over_D's": 2.9}, "400 °C": {"prefactor_THz": 36.0, "log10_of_the_rate_per_second": {"r²SCAN": 5.5, "HSE06": 5.3, "DD-PBE0": 5.2, "HISS": 4.7, "HSE06, relaxed": 5.2}, "range_in_decades": 0.8, "H's_rate_over_D's": 2.3}}}, {"hop": "the proton moves to another O", "saddles_on_the_way": 2, "H_moves_Å": [1.93], "film's_change": {"furthest_move": "Mg by 1.21 Å", "move_over_0.5_Å": "1 Mg, 2 O and 1 In", "bonds_broken": "2 In–O and 1 Mg–O", "bonds_made": "3 In–O and 2 Mg–O"}, "saddle": {"its_unstable_mode_moves_most": "H", "hydrogen": [{"nearest_O_Å": 1.2, "next_O_Å": 1.32, "between_those_O_Å": 2.5, "nearest_O's_metals": "Mg at 2.14 Å (6 O), In at 2.18 Å (6 O), In at 2.18 Å (6 O), In at 2.44 Å (6 O)", "Bader_charge_e": 0.56}], "atoms_within_3.5_Å_of_the_moving_H_xyz": "H 0.00 0.00 0.00; O 0.82 0.04 -0.87; O -0.65 -0.17 1.14; Mg 1.38 -0.71 1.05; O -0.90 2.14 -0.17; Mg -1.49 -1.95 0.32; O 0.64 -2.43 0.24; O 1.66 1.55 1.24; In 1.19 2.19 -0.76; O -1.73 -1.15 -1.58; In -2.27 0.83 -1.00; Mg -0.28 1.92 1.76; In 0.23 -1.38 -2.41; O 1.23 -1.57 2.80; O 3.33 -0.69 0.70; In 3.18 -0.35 -1.39", "imaginary_wavenumber_cm⁻¹": 1144}, "end": {"hydrogen_is": "a hydroxyl", "hydrogen": [{"nearest_O_Å": 0.984, "next_O_Å": 1.95, "between_those_O_Å": 2.84, "nearest_O's_metals": "In at 2.19 Å (6 O), In at 2.22 Å (6 O), Mg at 2.22 Å (6 O), In at 2.41 Å (6 O)", "Bader_charge_e": 0.58}]}, "end_over_the_start_eV": {"r²SCAN": 1.25, "HSE06": 1.26, "DD-PBE0": 1.26, "HISS": 1.25}, "barrier_eV": {"r²SCAN": 1.48, "HSE06": 1.5, "DD-PBE0": 1.51, "HISS": 1.56, "HSE06, relaxed": 1.51}, "barrier's_range_across_methods": {"eV": 0.08, "percent_of_their_mean": 5}, "zero-point_change_eV": -0.11, "rates": {"100 °C": {"prefactor_THz": 450.0, "log10_of_the_rate_per_second": {"r²SCAN": -5.3, "HSE06": -5.7, "DD-PBE0": -5.8, "HISS": -6.4, "HSE06, relaxed": -5.7}, "range_in_decades": 1.1, "H's_rate_over_D's": 4.6}, "250 °C": {"prefactor_THz": 130.0, "log10_of_the_rate_per_second": {"r²SCAN": -0.1, "HSE06": -0.4, "DD-PBE0": -0.4, "HISS": -0.9, "HSE06, relaxed": -0.4}, "range_in_decades": 0.8, "H's_rate_over_D's": 3.0}, "400 °C": {"prefactor_THz": 68.0, "log10_of_the_rate_per_second": {"r²SCAN": 2.8, "HSE06": 2.6, "DD-PBE0": 2.5, "HISS": 2.2, "HSE06, relaxed": 2.5}, "range_in_decades": 0.6, "H's_rate_over_D's": 2.4}}, "notes": ["At the end, relaxing in HSE06 led to another structure, with a move of 0.5 Å, so that has no value."]}]}, {"charge": "−1", "start": {"hydrogen_is": "H on metal", "hydrogen": [{"nearest_O_Å": 2.396, "its_metals": "In at 1.77 Å (4 O), Mg at 2.36 Å (5 O)", "Bader_charge_e": -0.45}]}, "search": "43 relaxations at neighbouring places, 13 NEBs and 22 saddles", "ionising": "It can give electrons to the conduction band, as it becomes a hydroxyl. In r²SCAN the lowest such way found has its top 0.77 eV over the start. That is only an upper bound, and has no rate, since the band lies well over its true edge at this k-point. That way is lower than any hop that was found at this charge, so in r²SCAN it would probably ionise first.", "hops": [{"hop": "H moves among the metals", "saddles_on_the_way": 1, "H_moves_Å": [2.82], "film's_change": {"furthest_move": "O by 1.04 Å", "move_over_0.5_Å": "3 O and 2 In", "bonds_broken": "5 In–O", "bonds_made": "4 In–O"}, "saddle": {"its_unstable_mode_moves_most": "H", "hydrogen": [{"nearest_O_Å": 2.057, "its_metals": "In at 1.78 Å (4 O), In at 2.05 Å (5 O), In at 2.37 Å (6 O)", "Bader_charge_e": -0.36}], "atoms_within_3.5_Å_of_the_moving_H_xyz": "H 0.00 0.00 0.00; In -1.62 0.56 -0.49; In -0.18 -0.85 1.86; O 0.17 1.35 1.54; O -0.94 -0.90 -1.88; O 1.31 -1.91 0.49; In 1.23 -1.22 -1.61; O 2.31 0.38 -0.64; Mg 1.72 2.04 0.32; O -2.29 -0.46 1.35; Mg 2.75 -0.59 1.02; O -0.90 2.76 -1.16; In 0.32 1.75 -2.76", "imaginary_wavenumber_cm⁻¹": 208}, "end": {"hydrogen_is": "H on metal", "hydrogen": [{"nearest_O_Å": 2.382, "its_metals": "In at 1.84 Å (4 O), In at 1.85 Å (5 O), Mg at 2.28 Å (5 O)", "Bader_charge_e": -0.45}]}, "end_over_the_start_eV": {"r²SCAN": 0.81, "HSE06": 0.73, "DD-PBE0": 0.74, "HISS": 0.71, "HSE06, relaxed": 0.75}, "barrier_eV": {"r²SCAN": 1.84, "HSE06": 1.78, "DD-PBE0": 1.8, "HISS": 1.91, "HSE06, relaxed": 1.8}, "barrier's_range_across_methods": {"eV": 0.13, "percent_of_their_mean": 7}, "zero-point_change_eV": 0.02, "rates": {"100 °C": {"prefactor_THz": 1.1, "log10_of_the_rate_per_second": {"r²SCAN": -12.8, "HSE06": -12.1, "DD-PBE0": -12.3, "HISS": -13.8, "HSE06, relaxed": -12.3}, "range_in_decades": 1.7, "H's_rate_over_D's": 1.1}, "250 °C": {"prefactor_THz": 1.2, "log10_of_the_rate_per_second": {"r²SCAN": -5.6, "HSE06": -5.1, "DD-PBE0": -5.2, "HISS": -6.3, "HSE06, relaxed": -5.3}, "range_in_decades": 1.2, "H's_rate_over_D's": 1.1}, "400 °C": {"prefactor_THz": 1.3, "log10_of_the_rate_per_second": {"r²SCAN": -1.7, "HSE06": -1.2, "DD-PBE0": -1.4, "HISS": -2.2, "HSE06, relaxed": -1.4}, "range_in_decades": 1.0, "H's_rate_over_D's": 1.1}}}]}], "note_on_the_runs": "A run of rough relaxations has up to four, with the time of all and the steps of the longest.", "run_times": ["rough r²SCAN relaxations of a search, in our DFT code, 17 runs (146 atoms): 87 to 958 s each on 4 vCPUs (AMD EPYC, Intel Xeon).", "rough r²SCAN bands, with their saddles and descents, in our DFT code, 38 runs (146 atoms): 338 to 4,170 s each on 4 vCPUs (AMD EPYC, Intel Xeon).", "r²SCAN saddle search and single point, in our DFT code, 5 runs (146 atoms): 478 to 690 s each on 8 vCPUs (Intel Xeon).", "single points in HSE06, DD-PBE0, HISS, with the search for lower states, in our DFT code, 7 runs (146 atoms): 569 to 1,489 s each on 16 vCPUs (AMD EPYC, Intel Xeon).", "HSE06 saddle search and single point, in our DFT code, 4 runs (146 atoms): 543 to 1,232 s each on 16 vCPUs (AMD EPYC, Intel Xeon).", "r²SCAN relaxation and single point, in our DFT code, 4 runs (146 atoms): 260 to 458 s each on 8 vCPUs (Intel Xeon).", "single points in HSE06, DD-PBE0, HISS, with the search for lower states, in our DFT code (146 atoms): 68 s on one H100.", "HSE06 relaxation and single point, in our DFT code, 3 runs (146 atoms): 20 to 27 s each on one H100.", "the whole cell's rough r²SCAN force constants, by finite differences, in our DFT code, 7 runs (146 atoms): 145 to 228 s each on one H100.", "HSE06 relaxation and single point, in our DFT code (146 atoms): 408 s on 16 vCPUs (Intel Xeon).", "single points in r²SCAN, HSE06, DD-PBE0, HISS, with the search for lower states, in our DFT code, 2 runs (146 atoms): 40 to 62 s each on one H100."]}